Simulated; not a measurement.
{"formula": "Li3Mn2Cl8", "space_group": "C2/m", "property": "electric field gradients and quadrupole couplings", "method": {"name": "r²SCAN+U (U = 1.7 eV on Mn)", "program": "dft", "known_error": "In our tests on 74 crystals, none a known magnet or with a U, 83 quadrupole couplings lay typically 10% from the measured ones, but small ones can be far off, and in four salts with nearly degenerate d orbitals Fe's Mössbauer splittings were mostly 1.6 to 3 times too large."}, "notes": ["The gradients are for atoms at rest. Vzz is the tensor's principal value of largest size. A coupling is the size of eQVzz/h, for the isotope's tabulated quadrupole moment Q (Stone, IAEA, INDC(NDS)-0833, 2021). A site's number counts its element's sites in the structure's order.", "The gradients are those of the magnetic state, whose order, uneven filling of the orbitals or slight distortion can give a site a gradient or an asymmetry that the structure's symmetry forbids. Where it makes a site's atoms differ, the largest is given. An NQR line leaves out the hyperfine field of that order, which would split it.", "The remaining notes are on the crystal's structure and ground state.", "r²SCAN+U can choose the wrong magnetic order, or give one to a crystal that really has none."], "caution": "Some of these results are doubtful; see the notes after them.", "values": {"sites": {"Li1": {"Vzz_1e21_V_per_m2": -0.02}, "Li2": {"Vzz_1e21_V_per_m2": 0.02}, "Mn": {"Vzz_1e21_V_per_m2": -1.28, "asymmetry": 0.08, "isotope": "55Mn", "quadrupole_coupling_size_MHz": 10.2, "highest_NQR_line_MHz": 3.07}, "Cl1": {"Vzz_1e21_V_per_m2": 12.4, "asymmetry": 0.07, "Vzz_axis": "along its bonds to Li and Mn", "isotope": "35Cl", "quadrupole_coupling_size_MHz": 24.6, "highest_NQR_line_MHz": 12.3}, "Cl2": {"Vzz_1e21_V_per_m2": 13.3, "asymmetry": 0.08, "Vzz_axis": "towards a neighbouring Mn", "isotope": "35Cl", "quadrupole_coupling_size_MHz": 26.3, "highest_NQR_line_MHz": 13.2}, "Cl3": {"Vzz_1e21_V_per_m2": -8.17, "asymmetry": 0.31, "Vzz_axis": "towards a neighbouring Li", "isotope": "35Cl", "quadrupole_coupling_size_MHz": 16.1, "highest_NQR_line_MHz": 8.2}}}, "structure": {"cell": {"a": 12.306, "b": 7.345, "c": 6.242, "beta": 106.62}, "sites": [["Li", "2a", 0, 0, 0], ["Li", "4h", 0, 0.2567, 0.5], ["Mn", "4i", 0.2521, 0, 0.5078], ["Cl", "4i", 0.1228, 0, 0.7295], ["Cl", "4i", 0.3748, 0, 0.2824], ["Cl", "8j", 0.1312, 0.2424, 0.2606]], "relaxed_in": "r²SCAN+U (U = 1.7 eV on Mn)", "starting_structure": "a calculated one from the Alexandria database"}, "ground_state": {"method": "r²SCAN+U", "program": "dft", "energy_above_hull_meV_per_atom": 43, "magnetic_order": "ferromagnetic"}, "notes_on_the_results": {"notes": ["By Löwdin's projections, Cl1's p orbital along the axis of Vzz holds 1.77 electrons, and the two across it 1.94 each on average; Cl2's p orbital along the axis of Vzz holds 1.71 electrons, and the two across it 1.93 each on average; Cl3's p orbital along the axis of Vzz holds 1.94 electrons, and the two across it 1.84 each on average. These counts move charge from anions to cations, so they compare only between sites with like neighbours, and to about 0.03 electron. In our tests such counts followed large changes of a gradient, but not always those of about 10%.", "At Li1, Li2 and Mn, a coarser mesh of k-points may change the gradient by up to a quarter, or by 0.04 × 10²¹ V/m² where it is small.", "At Li1 the asymmetry comes out as 0.60, and 7Li's coupling and highest NQR line as 0.02 and 0.011 MHz. Only Vzz is given as a value, and it shows only that the gradient is near zero, since in a metal so small a one may be mostly the k-mesh's noise.", "At Li2 the asymmetry comes out as 0.14, and 7Li's coupling and highest NQR line as 0.017 and 0.008 MHz. Only Vzz is given as a value, and it shows only that the gradient is near zero, since in a metal so small a one may be mostly the k-mesh's noise.", "The remaining notes are on the crystal's structure and ground state.", "The electrons with a U may settle in several states, and this is the lowest that a search found in this cell.", "The crystal comes out as a metal with its U, which suits insulators: a U favours moments, and an order of charges or orbitals that would open a gap can be missed."]}, "run_times": {"this_property": ["r²SCAN+U single point with electric field gradients, 2 runs (13 atoms, spin-polarised): 76 s (336 k-points) and 2.5 min (720 k-points) on 16 vCPUs (Intel Xeon).", "r²SCAN+U single point (13 atoms, 384 k-points, spin-polarised): 97 s on 16 vCPUs (Intel Xeon).", "Together these used 86 vCPU-minutes."]}}